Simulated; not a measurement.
{"formula": "Ti2PtZn", "space_group": "I4/mmm", "property": "a calculation that gave no result", "of": {"calculation": "magnetocrystalline anisotropy", "settings": {"functional": "r2SCAN", "self-consistent": false}}, "method": {"name": "magnetocrystalline anisotropy, for the crystal as relaxed in r²SCAN", "program": "dft"}, "notes": ["The remaining notes are on the crystal's structure and ground state.", "r²SCAN can give a metal moments that are too large, or that the real one lacks, and can choose the wrong order."], "structure": {"cell": {"a": 3.949, "c": 7.887}, "sites": [["Ti", "4d", 0, 0.5, 0.25], ["Pt", "2a", 0, 0, 0], ["Zn", "2b", 0, 0, 0.5]], "relaxed_in": "r²SCAN", "starting_structure": "a calculated one from the Open Quantum Materials Database"}, "ground_state": {"method": "r²SCAN", "program": "dft", "energy_above_hull_meV_per_atom": 64, "magnetic_order": "antiferromagnetic"}, "notes_on_the_results": {"notes": ["The anisotropy is not settled, since the spins' response to spin–orbit coupling could not be solved."]}, "run_times": {"this_calculation": ["r²SCAN single point with force-theorem magnetic anisotropy, stopped by an error (8 atoms, 432 k-points, spin-polarised): 28 s on 16 vCPUs (Intel Xeon)."]}}